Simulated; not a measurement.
{"formula": "KDy(CO3)2", "space_group": "C2/c", "property": "relaxed structure and formation energy", "method": {"name": "r²SCAN", "program": "our DFT code", "known_error": "On compounds of trivalent lanthanides with 4f in the core in our tests, it missed measured volumes by 1.5% and five formation enthalpies by 0.1 eV per atom on average. Its competing phases and elements may have used any of our builds. Put on one zero, their energies agreed within 0.13 meV per atom in nine of ten, but about one magnetic run in fifty ended in another state."}, "notes": ["A learned potential took the relaxation's first steps, and DFT finished it. No distortion of lower symmetry was looked for, except any that an order of spins or orbitals brings, so the crystal may be unstable against one.", "The hull is built from a list of measured and predicted phases of these elements, in the same method. Most of those were relaxed by a learned potential and then loosely by DFT, which in a few left the potential's cell as it was.", "A label such as O1 counts that element's sites, in the structure's order.", "Our list of phases has no other structure of this formula, so none was compared.", "Dy is calculated as trivalent, with its 4f electrons held in the core, so their moment and levels are left out. Its PAW file is pslibrary's, regenerated with an added f projector that was set by agreement with VASP.", "Holding 4f in the core leaves false steps in formation energy from one lanthanide to the next. In our tests against measurement, and relative to La₂O₃, the sesquioxides in plain r²SCAN are bound too weakly by 0.4 eV for each Pr, 0.25 for Nd and 0.1 for Sm, and too strongly by up to 0.1 for Tb to Er and 0.2 for Tm. Gd's and Lu's, with 4f in the valence, are 0.15 and 0.2 too weak on that scale. The steps are smaller in alloys. The energy above the hull mostly cancels these steps. A frozen 4f shell overstates the lanthanides' contraction. In our r²SCAN tests against measured cells, insulators' volumes were typically 2% too large with Pr or Nd and 1 to 2% too small with Dy to Tm, against 0.5% too large with Y, La or Lu.", "The gap in r²SCAN is usually too narrow, but the 4f levels that are left out, above all Pr's and Tb's, can really lie inside a wide gap, and make the real one narrower still."], "values": {"formation_energy_eV_per_atom": -2.336, "energy_above_hull_meV_per_atom": 0, "band_gap_eV": 4.96, "gap_is_direct": true, "least_direct_gap_eV": 4.96, "density_g_per_cm3": 4.12, "volume_Å3_per_atom": 12.95, "magnetic_order_without_4f_moments": "none", "dimensions_of_bonding": 3, "is_polar": false, "nearest_neighbours_Å": {"C–O": 1.26, "Dy–O": 2.27, "K–O": 2.78}, "neighbours": {"K": "10 O at 2.78 to 3.26 Å [2 more O at 3.70 Å]", "Dy": "8 O at 2.27 to 2.46 Å", "C": "3 O (1 at 1.26, 1 at 1.28 and 1 at 1.31 Å)", "O1": "1 C at 1.31 Å, 2 Dy at 2.31 and 2.46 Å and 1 K at 2.85 Å", "O2": "1 C at 1.26 Å, 1 Dy at 2.27 Å and 2 K at 3.02 and 3.26 Å", "O3": "1 C at 1.28 Å, 1 Dy at 2.38 Å and 2 K at 2.78 and 2.79 Å"}, "shortest_distances_of_other_pairs_Å": {"K–C": 3.08, "Dy–Dy": 3.89}, "lowest_mixture_of_other_formulas": [{"formula": "Dy2(CO3)3", "space_group": "I2_13", "share_of_atoms": 0.7, "formation_energy_eV_per_atom": -2.452, "structure_is_by_analogy": true}, {"formula": "K2CO3", "space_group": "P2_1/c", "share_of_atoms": 0.3, "formation_energy_eV_per_atom": -1.914, "structure_is_from": "the Materials Project"}], "energy_above_that_mixture_meV_per_atom": -45}, "structure": {"cell": {"a": 8.379, "b": 9.544, "c": 6.902, "beta": 110.15}, "sites": [["K", "4e", 0, 0.1229, 0.25], ["Dy", "4e", 0, 0.5936, 0.25], ["C", "8f", 0.231, 0.3754, 0.2549], ["O", "8f", 0.0846, 0.3828, 0.1048], ["O", "8f", 0.1739, 0.2306, 0.7239], ["O", "8f", 0.232, 0.0215, 0.6185]], "relaxed_in": "r²SCAN", "before_relaxation": {"source": "a calculated one from the Materials Project", "space_group": "C2/c", "cell": {"a": 8.497, "b": 9.633, "c": 7.07, "beta": 110.45}, "sites": [["K", "4e", 0, 0.1194, 0.25], ["Dy", "4e", 0, 0.5924, 0.25], ["C", "8f", 0.2297, 0.3736, 0.2488], ["O", "8f", 0.0829, 0.383, 0.1011], ["O", "8f", 0.1758, 0.2321, 0.7341], ["O", "8f", 0.2326, 0.0249, 0.623]]}}, "notes_on_the_results": {"notes": ["Through its 8 O, Dy shares edges with 2 Dy and 2 C, and corners with 4 C. Through its 3 O, C shares an edge with 1 Dy, and corners with 2 Dy. That count leaves out K.", "The formation energy is relative to bcc K, hcp Dy (taken without spin, though weak 5d moments would lower that metal by about 20 meV per atom in r²SCAN with 4f frozen), graphite and O₂ molecules.", "The relaxed crystal is itself among the listed phases, one from the Materials Project, and the Materials Project or the COD lists a sample in its space group.", "No moments survive from a start with parallel spins.", "The band gap is direct, at the zone-boundary point k = (0, 1, 0). Here k is in the reciprocal axes of the conventional cell."]}, "run_times": {"relaxation_and_ground_state": ["The learned potential PET-OMat, first guess at the structure, which DFT may not use (20 atoms): 8 s on 4 vCPUs (AMD EPYC).", "Our DFT code, r²SCAN single point (20 atoms, 45 k-points, spin-polarised): 17 s on 4 vCPUs (AMD EPYC).", "Our DFT code, r²SCAN single point (20 atoms, 160 k-points): 10 s on 16 vCPUs (AMD EPYC).", "Our DFT code, r²SCAN relaxation (20 atoms, 45 k-points, 6 steps): 11 s on 16 vCPUs (AMD EPYC).", "Our DFT code, r²SCAN single point with band energies, 2 runs (20 atoms, 45 k-points): 9 s (bands at 28 k-points) and 10 s (bands at 89 k-points) on 16 vCPUs (AMD EPYC).", "Our DFT code, r²SCAN single point with band energies (20 atoms, 45 k-points, bands at 22 k-points): 20 s on 4 vCPUs (AMD EPYC).", "Together these used 14 vCPU-minutes."]}}